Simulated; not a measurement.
{"formula": "CrPaF6", "space_group": "I4/mmm", "property": "refractive index and optical absorption", "method": {"name": "r²SCAN+U by independent particles, moved to HSE06's gap, without excitons, local fields, phonons or spin–orbit coupling", "program": "dft", "known_error": "We have no test on magnets, and in our tests on 54 other crystals with direct gaps over 1.2 eV, it missed the refractive index measured below the gap by 3% on average."}, "notes": ["Spin–orbit coupling, which is left out, splits a partly filled f shell, and may change the gap and this spectrum markedly.", "The onsets share the error of HSE06's gap. We have no test on such magnets, and in our tests on four magnetic dioxides of actinides HSE06 missed the measured gap by 0.3 eV on average.", "Coordinates of k are in the reciprocal axes of the conventional cell.", "The remaining notes are on the crystal's structure and ground state.", "Few compounds of Pa have been made, so a missing competing phase is likelier than usual.", "A partly filled 5f shell has several states in r²SCAN, and a calculation can end in one that is up to 0.1 eV per atom above the lowest, with another gap and another ranking of the magnetic orders.", "r²SCAN puts the filled 5f levels of protactinium too high and the empty ones too low, so the real gap may be much wider than r²SCAN's, as it was by 1.5 to 2 eV in our tests of three dioxides.", "With spin–orbit coupling a gap in r²SCAN+U is usually too narrow, so it needn't be nearer the real one than the gap without.", "r²SCAN+U can choose the wrong magnetic order, or give one to a crystal that really has none."], "caution": "Some of these results are doubtful; see the notes after them.", "values": {"refractive_index_at_long_wavelengths": 1.46, "electronic_permittivity": 2.13, "refractive_index_at_589_nm": 1.48, "refractive_index_at_589_nm_by_polarisation": {"across c": 1.51, "along c": 1.43}, "birefringence_at_long_wavelengths": 0.059, "birefringence_at_589_nm": 0.076, "abbe_number": 27, "onset_of_direct_absorption_at_1_per_μm_eV": 3.84, "onset_above_band_gap_eV": 0.45, "onset_of_direct_absorption_at_10_per_μm_eV": 4.3, "direct_absorption_at_589_nm_per_μm": 0, "efficiency_of_an_ideal_solar_cell_0.5_μm_thick_by_direct_absorption_percent": 0.3}, "structure": {"cell": {"a": 6.131, "c": 8.424}, "sites": [["Cr", "2a", 0, 0, 0], ["Pa", "2b", 0, 0, 0.5], ["F", "4e", 0, 0, 0.234], ["F", "8h", 0.2478, 0.2478, 0]], "relaxed_in": "r²SCAN+U (U = 1 eV on Cr)", "starting_structure": "a calculated one from the Alexandria database"}, "ground_state": {"method": "r²SCAN+U", "program": "dft", "energy_above_hull_meV_per_atom": 65, "magnetic_order": "ferromagnetic", "kind_of_order_is_decided_in_this_method": false}, "notes_on_the_results": {"notes": ["Every transition is moved up by 2.16 eV, which makes the least direct gap 3.39 eV, as in HSE06. That is also its band gap.", "The transition across r²SCAN+U's least direct gap, at the zone-boundary point k = (0.5, 0, 0.5), is forbidden or nearly so: its Kane energy 2|p|²/m is under 0.01 eV. No transition at that point up to 3.0 eV higher has a mean Kane energy of 1 eV.", "Direct absorption that is under 1 per μm, but can still matter in a thick piece, begins at the least direct gap of 3.39 eV.", "Some polarisation reaches 1 per μm at 3.79 eV, but from 5.04 to 5.35 eV none does, and only at 5.57 eV do they all. By axis, it is first reached at 3.79 eV across c and 5.57 eV along c. In between, the strongest absorption falls back to 0.03 per μm, at 4.18 eV.", "Up to 10 eV, the mean ε₂, smoothed by 0.1 eV, has peaks of 2.1 at 4.5 eV, 0.29 at 5.5 eV, 0.96 at 6.2 eV and 0.41 at 8.3 eV.", "The shift exceeds the gap that it corrects, so the strength of the absorption near the edge is uncertain. Where that absorption is strong, the index is uncertain too, even at long wavelengths. In a magnet one shift for all transitions is crude, and those within an ion's own shell, which colour many such crystals, are missing. With Pa, spin–orbit coupling could lower the edge by anything from almost nothing to about 1.2 eV, and no value from this spectrum is corrected for that. If p, d or f levels of Pa form a band edge, spin–orbit coupling mixes them, which can brighten a weak or forbidden transition, though not one that parity forbids, and can shrink the spread between polarisations. r²SCAN+U misplaces the f levels of Pa, so the transitions from or to them are unreliable.", "A weaker band lies below the main absorption, and the onset at 1 per μm may be either's.", "The remaining notes are on the crystal's structure and ground state.", "The lowest calculated mixture of competing phases rests on the fitted energy of Cr, with which that metal's compounds are usually off by 0.1 eV for each of its atoms, and seldom by over 0.3. Alloys and other metal-rich compounds of Cr are left out in r²SCAN+U, and one of them might lower the mixture.", "The ground state's moments on protactinium are the spins alone, without the orbital moments that spin–orbit coupling brings. The real moments on protactinium, and their order, may be quite different, or they may vanish.", "The magnetic order is undecided, since the lowest states are too close to rank with confidence.", "The gap depends on the order: in r²SCAN+U and on the same k-points, another state, with opposed spins and no net moment, has a gap that is 0.14 eV wider."]}, "run_times": {"this_property": ["HSE06 single point with band energies, 2 runs (8 atoms, 75 k-points, bands at 4 k-points, spin-polarised): 1.7 to 2.2 min each on 16 vCPUs (Intel Xeon).", "PBEsol+U single point, 2 runs (8 atoms, 16 k-points, spin-polarised): 7 to 11 s each on 4 vCPUs (Intel Xeon).", "PBEsol+U search for the lowest filling of the orbitals (8 atoms, 16 k-points, spin-polarised, light settings): 33 s on 4 vCPUs (Intel Xeon).", "r²SCAN+U single point with independent-particle optics, 2 runs (8 atoms, 6×6×6 k-mesh, spin-polarised): 68 s (1 k-point for the optics, 29 empty bands) and 6.2 min (49 empty bands, k·p interpolation between the k-points) on 4 vCPUs (Intel Xeon).", "Together these used 95 vCPU-minutes."]}}